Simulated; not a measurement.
{"formula": "Ag2Nb4O7(SeO3)4", "space_group": "P-1", "property": "spin–orbit splittings at the band edges", "method": {"name": "r²SCAN with spin–orbit coupling", "program": "dft", "known_error": "In our tests on 11 semiconductors with no atom heavier than tellurium, r²SCAN's split-off energies were typically 5% under the measured ones (in Carrier and Wei, arXiv:cond-mat/0403409), while its gaps are usually too narrow, and its spin splittings have had only one test against measurement (Sakano et al., arXiv:1205.3005)."}, "notes": ["The bands, and so the gap, were made self-consistent with spin–orbit coupling, with no atom moved.", "The crystal has an inversion, which with time reversal keeps every level twofold, so no band's spins are split.", "Coordinates of k are in the reciprocal axes of the conventional cell.", "The remaining notes are on the crystal's structure and ground state.", "r²SCAN puts Cu's and Ag's filled d levels too high, so such a compound's gap is typically 0.8 to 1.5 eV too narrow, and can close."], "structure": {"cell": {"a": 3.951, "b": 10.208, "c": 10.978, "alpha": 73.55, "beta": 89.85, "gamma": 81.72}, "sites": [["Ag", "2i", 0.3037, 0.5556, 0.365], ["Nb", "2i", 0.0703, 0.9461, 0.1812], ["Nb", "2i", 0.1685, 0.686, 0.7978], ["Se", "2i", 0.1552, 0.3238, 0.9154], ["Se", "2i", 0.2059, 0.2121, 0.5115], ["O", "1a", 0, 0, 0], ["O", "2i", 0.0431, 0.8713, 0.8035], ["O", "2i", 0.0668, 0.8566, 0.3749], ["O", "2i", 0.1046, 0.7351, 0.1748], ["O", "2i", 0.1104, 0.7306, 0.611], ["O", "2i", 0.1487, 0.6212, 0.9903], ["O", "2i", 0.1942, 0.4753, 0.8047], ["O", "2i", 0.2386, 0.3626, 0.5392], ["O", "2i", 0.3729, 0.3238, 0.2034], ["O", "2i", 0.4672, 0.0738, 0.8079]], "relaxed_in": "r²SCAN", "starting_structure": "a guess, made by putting other elements into another crystal's structure, and relaxing or resizing it with learned potentials"}, "values": {"r²SCAN_gap_without_the_coupling_eV": 1.94, "r²SCAN_gap_with_the_coupling_eV": 1.89, "valence_top_at": "zone-boundary point k = (0.5, 0, −0.5)", "conduction_bottom_at": "zone-boundary point k = (0, 0.5, 0.5)", "valence_spin_splitting_meV": 0, "valence_spin_splitting_coefficient_α_eV_Å": 0, "conduction_spin_splitting_meV": 0, "conduction_spin_splitting_coefficient_α_eV_Å": 0}, "ground_state": {"method": "r²SCAN", "program": "dft", "energy_above_hull_meV_per_atom": 0, "magnetic_order": "none"}, "notes_on_the_results": {"notes": ["Without the coupling, neither edge is a threefold level that lies clear of the other bands, so no split-off energy is given."]}, "run_times": {"this_property": ["r²SCAN+SOC single point with band energies (29 atoms, 24 k-points, with a search for the band edges over many further k-points): 34 s on 16 vCPUs (AMD EPYC)."]}}